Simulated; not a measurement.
{"formula": "LaY3Pt2", "space_group": "Pmc2_1", "property": "relaxed structure and formation energy", "method": {"name": "r²SCAN", "program": "dft", "known_error": "On alloys and other crystals with few anions or none in our tests, it missed measured formation enthalpies by 0.05 eV per atom and volumes by 1.5% on average. Its competing phases and elements may have used any of our builds. Put on one zero, their energies agreed within 0.13 meV per atom in nine of ten, but about one magnetic run in fifty ended in another state."}, "notes": ["A learned potential took the relaxation's first steps, and DFT finished it. No distortion of lower symmetry was looked for, except any that an order of spins or orbitals brings, so the crystal may be unstable against one.", "The values with spin–orbit coupling rest on a further run, with no atom moved. All the others leave it out.", "The hull is built from a list of measured and predicted phases of these elements, in the same method. Most of those were relaxed by a learned potential and then loosely by DFT, which in a few left the potential's cell as it was.", "In our tests the cohesive energies of 22 transition metals missed by 0.4 eV per atom on average, and a compound carries its elements' errors in proportion.", "The states at the Fermi level are averaged over about 0.1 eV.", "A label such as Y1 counts that element's sites, in the structure's order.", "The formation energy is relative to double hcp La, hcp Y (ferromagnetic in r²SCAN, unlike the real metal; the moments lower that metal by about 40 meV per Y atom) and fcc Pt.", "Our list of phases has no other structure of this formula, so none was compared."], "structure": {"cell": {"a": 4.853, "b": 8.93, "c": 7.219}, "sites": [["La", "2a", 0, 0.0821, 0], ["Y", "2a", 0, 0.3405, 0.3643], ["Y", "2b", 0.5, 0.1752, 0.6444], ["Y", "2b", 0.5, 0.4212, 0.0155], ["Pt", "2a", 0, 0.3419, 0.7623], ["Pt", "2b", 0.5, 0.1678, 0.2552]], "relaxed_in": "r²SCAN", "before_relaxation": {"source": "a calculated one from the Alexandria database", "space_group": "Pmc2_1", "cell": {"a": 4.835, "b": 8.976, "c": 7.252}, "sites": [["La", "2a", 0, 0.0809, 0], ["Y", "2a", 0, 0.3385, 0.3643], ["Y", "2b", 0.5, 0.1771, 0.6476], ["Y", "2b", 0.5, 0.4212, 0.0181], ["Pt", "2a", 0, 0.3443, 0.7646], ["Pt", "2b", 0.5, 0.1639, 0.2553]]}}, "values": {"formation_energy_eV_per_atom": -0.967, "energy_above_hull_meV_per_atom": 11, "cohesive_energy_eV_per_atom": 5.58, "band_gap_eV": 0.0, "states_at_fermi_level_per_eV_per_atom": 0.86, "unenhanced_sommerfeld_coefficient_mJ_per_K2_per_mol_of_atoms": 2.03, "density_g_per_cm3": 8.45, "volume_Å3_per_atom": 26.08, "magnetic_order": "none", "formation_energy_with_spin_orbit_eV_per_atom": -0.96, "band_gap_with_spin_orbit_eV": 0.0, "states_at_fermi_level_with_spin_orbit_per_eV_per_atom": 0.86, "dimensions_of_bonding": 3, "is_polar": true, "nearest_neighbours_Å": {"Y–Pt": 2.81, "La–Pt": 2.89}, "neighbours": {"La": "5 Pt (1 at 2.89, 2 at 3.14 and 2 at 3.74 Å), 8 Y at 3.50 to 3.90 Å and 2 La at 3.90 Å", "Y1": "4 Pt (1 at 2.87, 1 at 2.93 and 2 at 2.98 Å), 6 Y (2 at 3.41, 2 at 3.49 and 2 at 3.57 Å) and 1 La at 3.50 Å", "Y2": "4 Pt (1 at 2.81, 2 at 2.97 and 1 at 3.17 Å), 3 Y (1 at 3.46 and 2 at 3.49 Å) and 4 La (2 at 3.50 and 2 at 3.63 Å)", "Y3": "5 Pt (1 at 2.85, 2 at 3.12 and 2 at 3.68 Å) and 5 Y (2 at 3.41, 1 at 3.46 and 2 at 3.57 Å)", "Pt1": "8 Y (6 at 2.87 to 3.12 and 2 at 3.68 Å) and 1 La at 2.89 Å", "Pt2": "5 Y at 2.81 to 3.17 Å and 4 La (2 at 3.14 and 2 at 3.74 Å)"}, "lowest_mixture_of_other_formulas": [{"formula": "Y2Pt", "space_group": "Pnma", "share_of_atoms": 0.571, "formation_energy_eV_per_atom": -0.998, "structure_is_from": "the Materials Project"}, {"formula": "La7Pt3", "space_group": "P6_3mc", "share_of_atoms": 0.238, "formation_energy_eV_per_atom": -0.844, "structure_is_from": "the Materials Project"}, {"formula": "Y5Pt3", "space_group": "P4/ncc", "share_of_atoms": 0.191, "formation_energy_eV_per_atom": -1.088, "structure_is_from": "Alexandria"}], "energy_above_that_mixture_meV_per_atom": 11}, "notes_on_the_results": {"notes": ["The relaxed crystal is itself among the listed phases, one from Alexandria.", "No lower state came from starting with parallel or opposed spins."]}, "run_times": {"relaxation_and_ground_state": ["The learned potential PET-MAD, first guess at the structure, which DFT may not use (12 atoms): 17 s on 4 vCPUs (AMD EPYC).", "r²SCAN single point, 13 runs (12 atoms): from 24 s (108 k-points, light settings) to 65 s (108 k-points, spin-polarised, light settings) on 4 vCPUs (AMD EPYC), summing to 11 min.", "r²SCAN single point, 8 runs (12 atoms): from 17 s to 25 s (both of those: 108 k-points, spin-polarised, light settings) on 16 vCPUs (AMD EPYC), summing to 2.6 min.", "r²SCAN relaxation (12 atoms, 144 k-points, 6 steps): 26 s on 16 vCPUs (AMD EPYC).", "r²SCAN single point with band energies (12 atoms, 144 k-points, bands at 156 k-points): 28 s on 16 vCPUs (AMD EPYC).", "r²SCAN single point with density of states (12 atoms, 72 k-points, 576-point k-mesh for the density of states): 18 s on 16 vCPUs (AMD EPYC).", "r²SCAN+SOC single point with density of states (12 atoms, 72 k-points, 576-point k-mesh for the density of states): 61 s on 16 vCPUs (AMD EPYC).", "Together these used 2.1 vCPU-hours."]}}